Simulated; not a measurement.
{"series": "A molecule breaks one of a surface atom's bonds (the etchant: HCl; the proton's relay: H₂O; the surface: α-quartz SiO₂(0001) with 9.7 geminal silanols per nm²; the site: 1; the bond: to *O (a back bond); the atom's bonds to the solid: 2)", "what_changes": "the atom's end groups", "about": "These values are gathered from the members' own records, and the series may have further members that aren't given here. A pair of members is compared in the methods that have both. The methods disagree on it if two put it in opposite orders, each by more than any stated margin, and it's otherwise too close to tell if one is within that margin. Signs are counted likewise. A percentage is null where the mean size is within the margin. Agreement between methods doesn't show that they're right.", "quantities": [{"quantity": "the barrier from the lowest earlier minimum on the surface to the saddle, in eV", "methods_and_checks": [{"for": ["Cl₂"], "about": "Plane-wave PAW DFT on slabs in VASP 6.6.1, with no zero-point terms. A learned potential proposed the structures, r²SCAN+rVV10 converged them, and any other method is a single point on those. Where 17 saddles from the same search were set against experiments, mostly for small molecules on silicon and metals, r²SCAN+rVV10's energy from the gas was off by 0.38 eV on average (70% of their mean size), and too low in 16. Against seven measured activation energies of eliminations from silanes, halodisilanes and germanes in the gas, r²SCAN+rVV10 with zero-point terms was off by 0.18 eV on average (8%), and missed our mark on the changes between like reactions (0.28 eV off, or about 100% of their mean size). On those molecules ωB97M-V (7%) and CCSD(T) (5%) met our marks. The highest step of one atom's removal didn't predict the measured activation energies of eight whole etches of Si and SiO₂, and missed our mark. Three of those, all by halogens or their atoms, had a stage for which no path to a stable product was found, and the other five were off by 0.8 eV on average (about 80%). These checks, and any counts of repeated searches, are from calculations in our DFT code, another code. The quickest 26 of 28 steps that were searched afresh in both codes had the same sort of outcome, though in one a search found only a part of the path. Their r²SCAN+rVV10 barriers and other energies differed by a mean 0.018 eV (under 2%), and by at most 0.05 eV but for two reaction energies (0.13 and 0.28 eV), whose searches probably found different products. The other 2 weren't compared. RPBE has no dispersion term, so can put a state that dispersion binds, as it does a large adsorbed molecule, far too high. The methods' agreement is therefore also counted without it. A value “on a cluster” is a hybrid's on the slab, corrected to the named method on a cluster that is cut from it, and so isn't independent of that hybrid's."}, {"for": ["F₂"], "about": "Plane-wave PAW DFT on slabs in VASP 6.6.1, with no zero-point terms. A learned potential proposed the structures, r²SCAN+rVV10 converged them, and any other method is a single point on those. Where 17 saddles from the same search were set against experiments, mostly for small molecules on silicon and metals, r²SCAN+rVV10's energy from the gas was off by 0.38 eV on average (70% of their mean size), and too low in 16. Against seven measured activation energies of eliminations from silanes, halodisilanes and germanes in the gas, r²SCAN+rVV10 with zero-point terms was off by 0.18 eV on average (8%), and missed our mark on the changes between like reactions (0.28 eV off, or about 100% of their mean size). On those molecules ωB97M-V (7%) and CCSD(T) (5%) met our marks. The highest step of one atom's removal didn't predict the measured activation energies of eight whole etches of Si and SiO₂, and missed our mark. Three of those, all by halogens or their atoms, had a stage for which no path to a stable product was found, and the other five were off by 0.8 eV on average (about 80%). These checks, and any counts of repeated searches, are from calculations in our DFT code, another code. The quickest 26 of 28 steps that were searched afresh in both codes had the same sort of outcome, though in one a search found only a part of the path. Their r²SCAN+rVV10 barriers and other energies differed by a mean 0.018 eV (under 2%), and by at most 0.05 eV but for two reaction energies (0.13 and 0.28 eV), whose searches probably found different products. The other 2 weren't compared. RPBE has no dispersion term, so can put a state that dispersion binds, as it does a large adsorbed molecule, far too high. The methods' agreement is therefore also counted without it."}], "members": [{"member": "Cl₂", "note": "Its own record lists a doubt. In its adsorbed complex a proton is shared or has passed to a base.", "r²SCAN+rVV10": 2.08, "CCSD(T) on a cluster": 2.24, "HSE06-D3(BJ)": 2.17, "rev-vdW-DF2": 2.11, "RPBE": 2.77, "ωB97M-V on a cluster": 2.14}, {"member": "F₂", "note": "In its adsorbed complex a proton is shared or has passed to a base. A proton is held on the way by the surface's own O, so the surface helps this path as a base or a relay would. The relay gives its proton to a neighbouring silanol, which delivers it at the highest saddle, without the relay. ", "r²SCAN+rVV10": 1.34, "HSE06-D3(BJ)": 1.41, "rev-vdW-DF2": 1.31, "RPBE": 1.6}], "agreement": {"margin": 0.03, "all methods but CCSD(T) on a cluster and RPBE and ωB97M-V on a cluster": {"on_each_member's_sign": {"agree": 2, "disagree": 0}, "on_each_pair's_order": {"agree": 1, "disagree": 0}}, "all methods": {"on_each_member's_sign": {"agree": 2, "disagree": 0}, "on_each_pair's_order": {"agree": 1, "disagree": 0}}, "HSE06-D3(BJ) against r²SCAN+rVV10": {"on_each_member's_sign": {"agree": 2, "disagree": 0}, "on_each_pair's_order": {"agree": 1, "disagree": 0}, "mean_difference": 0.08, "mean_absolute_difference_as_percent_of_the_mean_size": 4.7, "mean_absolute_difference_in_changes_between_members_as_percent_of_their_mean_size": 2.7}, "rev-vdW-DF2 against r²SCAN+rVV10": {"on_each_member's_sign": {"agree": 2, "disagree": 0}, "on_each_pair's_order": {"agree": 1, "disagree": 0}, "mean_difference": 0.0, "mean_absolute_difference_as_percent_of_the_mean_size": 1.8, "mean_absolute_difference_in_changes_between_members_as_percent_of_their_mean_size": 8.1}, "RPBE against r²SCAN+rVV10": {"on_each_member's_sign": {"agree": 2, "disagree": 0}, "on_each_pair's_order": {"agree": 1, "disagree": 0}, "mean_difference": 0.475, "mean_absolute_difference_as_percent_of_the_mean_size": 27.8, "mean_absolute_difference_in_changes_between_members_as_percent_of_their_mean_size": 58.1}}}, {"quantity": "the largest rise on the whole way from the reactants to the products, any desorption included, in eV", "methods_and_checks": [{"for": ["Cl₂"], "about": "Plane-wave PAW DFT on slabs in VASP 6.6.1, with no zero-point terms. A learned potential proposed the structures, r²SCAN+rVV10 converged them, and any other method is a single point on those. Where 17 saddles from the same search were set against experiments, mostly for small molecules on silicon and metals, r²SCAN+rVV10's energy from the gas was off by 0.38 eV on average (70% of their mean size), and too low in 16. Against seven measured activation energies of eliminations from silanes, halodisilanes and germanes in the gas, r²SCAN+rVV10 with zero-point terms was off by 0.18 eV on average (8%), and missed our mark on the changes between like reactions (0.28 eV off, or about 100% of their mean size). On those molecules ωB97M-V (7%) and CCSD(T) (5%) met our marks. The highest step of one atom's removal didn't predict the measured activation energies of eight whole etches of Si and SiO₂, and missed our mark. Three of those, all by halogens or their atoms, had a stage for which no path to a stable product was found, and the other five were off by 0.8 eV on average (about 80%). These checks, and any counts of repeated searches, are from calculations in our DFT code, another code. The quickest 26 of 28 steps that were searched afresh in both codes had the same sort of outcome, though in one a search found only a part of the path. Their r²SCAN+rVV10 barriers and other energies differed by a mean 0.018 eV (under 2%), and by at most 0.05 eV but for two reaction energies (0.13 and 0.28 eV), whose searches probably found different products. The other 2 weren't compared. RPBE has no dispersion term, so can put a state that dispersion binds, as it does a large adsorbed molecule, far too high. The methods' agreement is therefore also counted without it. A value “on a cluster” is a hybrid's on the slab, corrected to the named method on a cluster that is cut from it, and so isn't independent of that hybrid's."}, {"for": ["F₂"], "about": "Plane-wave PAW DFT on slabs in VASP 6.6.1, with no zero-point terms. A learned potential proposed the structures, r²SCAN+rVV10 converged them, and any other method is a single point on those. Where 17 saddles from the same search were set against experiments, mostly for small molecules on silicon and metals, r²SCAN+rVV10's energy from the gas was off by 0.38 eV on average (70% of their mean size), and too low in 16. Against seven measured activation energies of eliminations from silanes, halodisilanes and germanes in the gas, r²SCAN+rVV10 with zero-point terms was off by 0.18 eV on average (8%), and missed our mark on the changes between like reactions (0.28 eV off, or about 100% of their mean size). On those molecules ωB97M-V (7%) and CCSD(T) (5%) met our marks. The highest step of one atom's removal didn't predict the measured activation energies of eight whole etches of Si and SiO₂, and missed our mark. Three of those, all by halogens or their atoms, had a stage for which no path to a stable product was found, and the other five were off by 0.8 eV on average (about 80%). These checks, and any counts of repeated searches, are from calculations in our DFT code, another code. The quickest 26 of 28 steps that were searched afresh in both codes had the same sort of outcome, though in one a search found only a part of the path. Their r²SCAN+rVV10 barriers and other energies differed by a mean 0.018 eV (under 2%), and by at most 0.05 eV but for two reaction energies (0.13 and 0.28 eV), whose searches probably found different products. The other 2 weren't compared. RPBE has no dispersion term, so can put a state that dispersion binds, as it does a large adsorbed molecule, far too high. The methods' agreement is therefore also counted without it."}], "members": [{"member": "Cl₂", "note": "Its own record lists a doubt. In its adsorbed complex a proton is shared or has passed to a base.", "r²SCAN+rVV10": 2.08, "CCSD(T) on a cluster": 2.24, "HSE06-D3(BJ)": 2.17, "rev-vdW-DF2": 2.11, "RPBE": 2.77, "ωB97M-V on a cluster": 2.14}, {"member": "F₂", "note": "In its adsorbed complex a proton is shared or has passed to a base. It includes the relay's own desorption. A proton is held on the way by the surface's own O, so the surface helps this path as a base or a relay would. The relay gives its proton to a neighbouring silanol, which delivers it at the highest saddle, without the relay. ", "r²SCAN+rVV10": 1.42, "HSE06-D3(BJ)": 1.41, "rev-vdW-DF2": 1.38, "RPBE": 1.6}], "agreement": {"margin": 0.03, "all methods but CCSD(T) on a cluster and RPBE and ωB97M-V on a cluster": {"on_each_member's_sign": {"agree": 2, "disagree": 0}, "on_each_pair's_order": {"agree": 1, "disagree": 0}}, "all methods": {"on_each_member's_sign": {"agree": 2, "disagree": 0}, "on_each_pair's_order": {"agree": 1, "disagree": 0}}, "HSE06-D3(BJ) against r²SCAN+rVV10": {"on_each_member's_sign": {"agree": 2, "disagree": 0}, "on_each_pair's_order": {"agree": 1, "disagree": 0}, "mean_difference": 0.04, "mean_absolute_difference_as_percent_of_the_mean_size": 2.9, "mean_absolute_difference_in_changes_between_members_as_percent_of_their_mean_size": 15.2}, "rev-vdW-DF2 against r²SCAN+rVV10": {"on_each_member's_sign": {"agree": 2, "disagree": 0}, "on_each_pair's_order": {"agree": 1, "disagree": 0}, "mean_difference": -0.005, "mean_absolute_difference_as_percent_of_the_mean_size": 2.0, "mean_absolute_difference_in_changes_between_members_as_percent_of_their_mean_size": 10.6}, "RPBE against r²SCAN+rVV10": {"on_each_member's_sign": {"agree": 2, "disagree": 0}, "on_each_pair's_order": {"agree": 1, "disagree": 0}, "mean_difference": 0.435, "mean_absolute_difference_as_percent_of_the_mean_size": 24.9, "mean_absolute_difference_in_changes_between_members_as_percent_of_their_mean_size": 77.3}}}, {"quantity": "the saddle's energy from the gas, in eV", "methods_and_checks": [{"for": ["Cl₂"], "about": "Plane-wave PAW DFT on slabs in VASP 6.6.1, with no zero-point terms. A learned potential proposed the structures, r²SCAN+rVV10 converged them, and any other method is a single point on those. Where 17 saddles from the same search were set against experiments, mostly for small molecules on silicon and metals, r²SCAN+rVV10's energy from the gas was off by 0.38 eV on average (70% of their mean size), and too low in 16. Against seven measured activation energies of eliminations from silanes, halodisilanes and germanes in the gas, r²SCAN+rVV10 with zero-point terms was off by 0.18 eV on average (8%), and missed our mark on the changes between like reactions (0.28 eV off, or about 100% of their mean size). On those molecules ωB97M-V (7%) and CCSD(T) (5%) met our marks. The highest step of one atom's removal didn't predict the measured activation energies of eight whole etches of Si and SiO₂, and missed our mark. Three of those, all by halogens or their atoms, had a stage for which no path to a stable product was found, and the other five were off by 0.8 eV on average (about 80%). These checks, and any counts of repeated searches, are from calculations in our DFT code, another code. The quickest 26 of 28 steps that were searched afresh in both codes had the same sort of outcome, though in one a search found only a part of the path. Their r²SCAN+rVV10 barriers and other energies differed by a mean 0.018 eV (under 2%), and by at most 0.05 eV but for two reaction energies (0.13 and 0.28 eV), whose searches probably found different products. The other 2 weren't compared. RPBE has no dispersion term, so can put a state that dispersion binds, as it does a large adsorbed molecule, far too high. The methods' agreement is therefore also counted without it. A value “on a cluster” is a hybrid's on the slab, corrected to the named method on a cluster that is cut from it, and so isn't independent of that hybrid's."}, {"for": ["F₂"], "about": "Plane-wave PAW DFT on slabs in VASP 6.6.1, with no zero-point terms. A learned potential proposed the structures, r²SCAN+rVV10 converged them, and any other method is a single point on those. Where 17 saddles from the same search were set against experiments, mostly for small molecules on silicon and metals, r²SCAN+rVV10's energy from the gas was off by 0.38 eV on average (70% of their mean size), and too low in 16. Against seven measured activation energies of eliminations from silanes, halodisilanes and germanes in the gas, r²SCAN+rVV10 with zero-point terms was off by 0.18 eV on average (8%), and missed our mark on the changes between like reactions (0.28 eV off, or about 100% of their mean size). On those molecules ωB97M-V (7%) and CCSD(T) (5%) met our marks. The highest step of one atom's removal didn't predict the measured activation energies of eight whole etches of Si and SiO₂, and missed our mark. Three of those, all by halogens or their atoms, had a stage for which no path to a stable product was found, and the other five were off by 0.8 eV on average (about 80%). These checks, and any counts of repeated searches, are from calculations in our DFT code, another code. The quickest 26 of 28 steps that were searched afresh in both codes had the same sort of outcome, though in one a search found only a part of the path. Their r²SCAN+rVV10 barriers and other energies differed by a mean 0.018 eV (under 2%), and by at most 0.05 eV but for two reaction energies (0.13 and 0.28 eV), whose searches probably found different products. The other 2 weren't compared. RPBE has no dispersion term, so can put a state that dispersion binds, as it does a large adsorbed molecule, far too high. The methods' agreement is therefore also counted without it."}], "members": [{"member": "Cl₂", "note": "Its own record lists a doubt. In its adsorbed complex a proton is shared or has passed to a base.", "r²SCAN+rVV10": 1.04, "CCSD(T) on a cluster": 1.48, "HSE06-D3(BJ)": 1.23, "rev-vdW-DF2": 1.16, "RPBE": 2.42, "ωB97M-V on a cluster": 1.3}, {"member": "F₂", "note": "In its adsorbed complex a proton is shared or has passed to a base. A proton is held on the way by the surface's own O, so the surface helps this path as a base or a relay would. The relay gives its proton to a neighbouring silanol, which delivers it at the highest saddle, without the relay. ", "r²SCAN+rVV10": 0.1, "HSE06-D3(BJ)": 0.26, "rev-vdW-DF2": 0.19, "RPBE": 1.2}], "agreement": {"margin": 0.03, "all methods but CCSD(T) on a cluster and RPBE and ωB97M-V on a cluster": {"on_each_member's_sign": {"agree": 2, "disagree": 0}, "on_each_pair's_order": {"agree": 1, "disagree": 0}}, "all methods": {"on_each_member's_sign": {"agree": 2, "disagree": 0}, "on_each_pair's_order": {"agree": 1, "disagree": 0}}, "HSE06-D3(BJ) against r²SCAN+rVV10": {"on_each_member's_sign": {"agree": 2, "disagree": 0}, "on_each_pair's_order": {"agree": 1, "disagree": 0}, "mean_difference": 0.175, "mean_absolute_difference_as_percent_of_the_mean_size": 30.7, "mean_absolute_difference_in_changes_between_members_as_percent_of_their_mean_size": 3.2}, "rev-vdW-DF2 against r²SCAN+rVV10": {"on_each_member's_sign": {"agree": 2, "disagree": 0}, "on_each_pair's_order": {"agree": 1, "disagree": 0}, "mean_difference": 0.105, "mean_absolute_difference_as_percent_of_the_mean_size": 18.4, "mean_absolute_difference_in_changes_between_members_as_percent_of_their_mean_size": 3.2}, "RPBE against r²SCAN+rVV10": {"on_each_member's_sign": {"agree": 2, "disagree": 0}, "on_each_pair's_order": {"agree": 1, "disagree": 0}, "mean_difference": 1.24, "mean_absolute_difference_as_percent_of_the_mean_size": 217.5, "mean_absolute_difference_in_changes_between_members_as_percent_of_their_mean_size": 29.8}}}, {"quantity": "the adsorption energy, in eV", "methods_and_checks": [{"for": ["Cl₂"], "about": "Plane-wave PAW DFT on slabs in VASP 6.6.1, with no zero-point terms. A learned potential proposed the structures, r²SCAN+rVV10 converged them, and any other method is a single point on those. Where 17 saddles from the same search were set against experiments, mostly for small molecules on silicon and metals, r²SCAN+rVV10's energy from the gas was off by 0.38 eV on average (70% of their mean size), and too low in 16. Against seven measured activation energies of eliminations from silanes, halodisilanes and germanes in the gas, r²SCAN+rVV10 with zero-point terms was off by 0.18 eV on average (8%), and missed our mark on the changes between like reactions (0.28 eV off, or about 100% of their mean size). On those molecules ωB97M-V (7%) and CCSD(T) (5%) met our marks. The highest step of one atom's removal didn't predict the measured activation energies of eight whole etches of Si and SiO₂, and missed our mark. Three of those, all by halogens or their atoms, had a stage for which no path to a stable product was found, and the other five were off by 0.8 eV on average (about 80%). These checks, and any counts of repeated searches, are from calculations in our DFT code, another code. The quickest 26 of 28 steps that were searched afresh in both codes had the same sort of outcome, though in one a search found only a part of the path. Their r²SCAN+rVV10 barriers and other energies differed by a mean 0.018 eV (under 2%), and by at most 0.05 eV but for two reaction energies (0.13 and 0.28 eV), whose searches probably found different products. The other 2 weren't compared. RPBE has no dispersion term, so can put a state that dispersion binds, as it does a large adsorbed molecule, far too high. The methods' agreement is therefore also counted without it. A value “on a cluster” is a hybrid's on the slab, corrected to the named method on a cluster that is cut from it, and so isn't independent of that hybrid's."}, {"for": ["F₂"], "about": "Plane-wave PAW DFT on slabs in VASP 6.6.1, with no zero-point terms. A learned potential proposed the structures, r²SCAN+rVV10 converged them, and any other method is a single point on those. Where 17 saddles from the same search were set against experiments, mostly for small molecules on silicon and metals, r²SCAN+rVV10's energy from the gas was off by 0.38 eV on average (70% of their mean size), and too low in 16. Against seven measured activation energies of eliminations from silanes, halodisilanes and germanes in the gas, r²SCAN+rVV10 with zero-point terms was off by 0.18 eV on average (8%), and missed our mark on the changes between like reactions (0.28 eV off, or about 100% of their mean size). On those molecules ωB97M-V (7%) and CCSD(T) (5%) met our marks. The highest step of one atom's removal didn't predict the measured activation energies of eight whole etches of Si and SiO₂, and missed our mark. Three of those, all by halogens or their atoms, had a stage for which no path to a stable product was found, and the other five were off by 0.8 eV on average (about 80%). These checks, and any counts of repeated searches, are from calculations in our DFT code, another code. The quickest 26 of 28 steps that were searched afresh in both codes had the same sort of outcome, though in one a search found only a part of the path. Their r²SCAN+rVV10 barriers and other energies differed by a mean 0.018 eV (under 2%), and by at most 0.05 eV but for two reaction energies (0.13 and 0.28 eV), whose searches probably found different products. The other 2 weren't compared. RPBE has no dispersion term, so can put a state that dispersion binds, as it does a large adsorbed molecule, far too high. The methods' agreement is therefore also counted without it."}], "members": [{"member": "Cl₂", "note": "Its own record lists a doubt. In its adsorbed complex a proton is shared or has passed to a base.", "r²SCAN+rVV10": -1.05, "CCSD(T) on a cluster": -0.75, "HSE06-D3(BJ)": -0.95, "rev-vdW-DF2": -0.95, "RPBE": -0.35, "ωB97M-V on a cluster": -0.83}, {"member": "F₂", "note": "In its adsorbed complex a proton is shared or has passed to a base.", "r²SCAN+rVV10": -1.24, "HSE06-D3(BJ)": -1.14, "rev-vdW-DF2": -1.12, "RPBE": -0.4}], "agreement": {"margin": 0.03, "all methods but CCSD(T) on a cluster and RPBE and ωB97M-V on a cluster": {"on_each_member's_sign": {"agree": 2, "disagree": 0}, "on_each_pair's_order": {"agree": 1, "disagree": 0}}, "all methods": {"on_each_member's_sign": {"agree": 2, "disagree": 0}, "on_each_pair's_order": {"agree": 1, "disagree": 0}}, "HSE06-D3(BJ) against r²SCAN+rVV10": {"on_each_member's_sign": {"agree": 2, "disagree": 0}, "on_each_pair's_order": {"agree": 1, "disagree": 0}, "mean_difference": 0.1, "mean_absolute_difference_as_percent_of_the_mean_size": 8.7, "mean_absolute_difference_in_changes_between_members_as_percent_of_their_mean_size": 0.0}, "rev-vdW-DF2 against r²SCAN+rVV10": {"on_each_member's_sign": {"agree": 2, "disagree": 0}, "on_each_pair's_order": {"agree": 1, "disagree": 0}, "mean_difference": 0.11, "mean_absolute_difference_as_percent_of_the_mean_size": 9.6, "mean_absolute_difference_in_changes_between_members_as_percent_of_their_mean_size": 10.5}, "RPBE against r²SCAN+rVV10": {"on_each_member's_sign": {"agree": 2, "disagree": 0}, "on_each_pair's_order": {"agree": 1, "disagree": 0}, "mean_difference": 0.77, "mean_absolute_difference_as_percent_of_the_mean_size": 67.2, "mean_absolute_difference_in_changes_between_members_as_percent_of_their_mean_size": 73.7}}}, {"quantity": "the reaction energy, in eV", "methods_and_checks": [{"for": ["Cl₂"], "about": "Plane-wave PAW DFT on slabs in VASP 6.6.1, with no zero-point terms. A learned potential proposed the structures, r²SCAN+rVV10 converged them, and any other method is a single point on those. Where 17 saddles from the same search were set against experiments, mostly for small molecules on silicon and metals, r²SCAN+rVV10's energy from the gas was off by 0.38 eV on average (70% of their mean size), and too low in 16. Against seven measured activation energies of eliminations from silanes, halodisilanes and germanes in the gas, r²SCAN+rVV10 with zero-point terms was off by 0.18 eV on average (8%), and missed our mark on the changes between like reactions (0.28 eV off, or about 100% of their mean size). On those molecules ωB97M-V (7%) and CCSD(T) (5%) met our marks. The highest step of one atom's removal didn't predict the measured activation energies of eight whole etches of Si and SiO₂, and missed our mark. Three of those, all by halogens or their atoms, had a stage for which no path to a stable product was found, and the other five were off by 0.8 eV on average (about 80%). These checks, and any counts of repeated searches, are from calculations in our DFT code, another code. The quickest 26 of 28 steps that were searched afresh in both codes had the same sort of outcome, though in one a search found only a part of the path. Their r²SCAN+rVV10 barriers and other energies differed by a mean 0.018 eV (under 2%), and by at most 0.05 eV but for two reaction energies (0.13 and 0.28 eV), whose searches probably found different products. The other 2 weren't compared. RPBE has no dispersion term, so can put a state that dispersion binds, as it does a large adsorbed molecule, far too high. The methods' agreement is therefore also counted without it. A value “on a cluster” is a hybrid's on the slab, corrected to the named method on a cluster that is cut from it, and so isn't independent of that hybrid's."}, {"for": ["F₂"], "about": "Plane-wave PAW DFT on slabs in VASP 6.6.1, with no zero-point terms. A learned potential proposed the structures, r²SCAN+rVV10 converged them, and any other method is a single point on those. Where 17 saddles from the same search were set against experiments, mostly for small molecules on silicon and metals, r²SCAN+rVV10's energy from the gas was off by 0.38 eV on average (70% of their mean size), and too low in 16. Against seven measured activation energies of eliminations from silanes, halodisilanes and germanes in the gas, r²SCAN+rVV10 with zero-point terms was off by 0.18 eV on average (8%), and missed our mark on the changes between like reactions (0.28 eV off, or about 100% of their mean size). On those molecules ωB97M-V (7%) and CCSD(T) (5%) met our marks. The highest step of one atom's removal didn't predict the measured activation energies of eight whole etches of Si and SiO₂, and missed our mark. Three of those, all by halogens or their atoms, had a stage for which no path to a stable product was found, and the other five were off by 0.8 eV on average (about 80%). These checks, and any counts of repeated searches, are from calculations in our DFT code, another code. The quickest 26 of 28 steps that were searched afresh in both codes had the same sort of outcome, though in one a search found only a part of the path. Their r²SCAN+rVV10 barriers and other energies differed by a mean 0.018 eV (under 2%), and by at most 0.05 eV but for two reaction energies (0.13 and 0.28 eV), whose searches probably found different products. The other 2 weren't compared. RPBE has no dispersion term, so can put a state that dispersion binds, as it does a large adsorbed molecule, far too high. The methods' agreement is therefore also counted without it."}], "members": [{"member": "Cl₂", "note": "Its own record lists a doubt. In its adsorbed complex a proton is shared or has passed to a base.", "r²SCAN+rVV10": 0.15, "CCSD(T) on a cluster": 0.36, "HSE06-D3(BJ)": 0.23, "rev-vdW-DF2": 0.21, "RPBE": 0.59, "ωB97M-V on a cluster": 0.27}, {"member": "F₂", "note": "In its adsorbed complex a proton is shared or has passed to a base. It's to the lowest product found. The path's own is +0.18 eV in r²SCAN+rVV10. r²SCAN+rVV10 chose that product, and in RPBE the record's other one is lower.", "r²SCAN+rVV10": 0.14, "HSE06-D3(BJ)": 0.21, "rev-vdW-DF2": 0.22}]}]}